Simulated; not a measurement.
{"step": "MoO2I2* → MoOI2* + O*", "covered_by": "CO*, 12 in the cell, or 10.7 a nm²", "face": "Mo(110)", "about": "Part of a network of reactions for the thermal atomic layer deposition of Mo on itself. The slab was cut from the crystal at rev-vdW-DF2's lattice (a = 3.149 Å), and is 6.7 Å thick, with its lowest 50% of atoms held. In rev-vdW-DF2's tests of this slab with Cl, CO and an adatom, a finer k-mesh than the energies' moved an energy of adsorption by up to 0.03 eV (1.5%), a wider cell (where the site was the same) by 0.02 eV (0.8%), and more held layers by 0.02 eV (0.9%), where the percentages are of those energies' mean size. ", "method": "Plane-wave PAW DFT in our DFT code. rev-vdW-DF2 made the structures and vibrations, from starts that learned potentials proposed, and r²SCAN+rVV10, optB88-vdW and RPBE are single points on those structures. optB88-vdW is close kin to rev-vdW-DF2, so their agreement shows little. RPBE has no dispersion, so it binds large fragments too weakly, to the slab and to each other. A star marks what is adsorbed. Energies are electronic, with no zero-point energy unless they say so. PET-MAD ran with D3 dispersion. The slab is Mo64, with its lowest 32 atoms held, in a cell of 1.12 nm² by 25 Å, with a dipole correction. Its k-mesh is 2×2 shifted for structures and 3×3 for energies, which are extrapolated from a Gaussian smearing of 0.2 eV. Each energy had a search for lower electronic states. rev-vdW-DF2's also tested for a magnet, and the other methods have spin only where it found one. In a bond or a structure the slab's atoms are marked (s) and the layer's (l), and z is from the slab's highest atom under the layer alone. Atoms count as bonded within 1.22 times the sum of their covalent radii plus 0.1 Å, and hollows of different stacking aren't told apart. Wavenumbers are with the slab held still, so by the reduced mass the stretch of a bond to one of its atoms is too low, by up to about half where that atom is much the lighter. The layer is held still too, so the stretch of a heavy atom's bond to one of its light atoms can be several times too low. The layer's copies are spectators, and whatever the equation names is added to them. Every structure has that same count, which stay whole on the slab but are arranged anew, and its energy is taken against the layer alone, as its own search arranged it, which needn't be the lowest way. What is added can squeeze the spectators into the rest of a small cell, which can cost more than on a wide face at this coverage. Only a metal atom that is added, bare or in a complex, may bond to spectators, and not if one of its ligands is their like. Any other bond to one counts as another species, and so as another step. Whether such a layer would form, or last at a process's temperature, isn't tested here. Each reactant and product is at its lowest found, in a cell of its own with the whole layer. But MoO2I2* was sought by landing the free molecule, so a lower form may lie behind a barrier. A path may pass through such a form, and the values still count from the given one.", "the_layer_alone_in_rev-vdW-DF2": {"copies_by_their_bonds": {"C to 1 Mo": 8, "C to 3 Mo": 4}}, "search": "The learned potential PET-MAD began 18 scans and 40 guesses with the bonds half made, tried tops in 64 further arrangements of the spectators, and refined the lowest. DFT tried 2 of its lowest paths, and a lower one may exist. Moves between sites, of the spectators too, are taken to be faster than the step.", "known_errors": ["Against 15 barriers of small molecules on Ru, Rh, Ir and NiAl, derived from measurements (three are those of functionals that match molecular beams, one of them RPBE), the mean absolute error was 0.41 eV (46% of the mean size) in rev-vdW-DF2, 0.50 (55%) in r²SCAN+rVV10, 0.35 (39%) in optB88-vdW and 0.16 (18%) in RPBE. On average rev-vdW-DF2 put the 7 from the gas 0.56 eV (77%) too low, the 5 splittings on the surface 0.29 eV (31%) too low and the 3 recombinations 0.28 eV (22%) too high. In rev-vdW-DF2, 29 differences between them of over 0.2 eV (0.87 on average) were 58% off, and 86% had the right sign. So rev-vdW-DF2 missed our pass mark (0.2 eV and 25%, with differences under 50% off and 85% right in sign). RPBE met it. Trends between faces are barely tested. No measured case had a halogen, a precursor or a large ligand, or was on Mo or a silicide.", "In all 26 whole reactions that were checked against tabulated enthalpies (of metal halides, carbonyls and RuO₄), all four methods put the way from the gaseous precursor to the film too far uphill, by a mean 1.6 to 1.9 eV a molecule (47% to 57% of the mean size). Their spread doesn't show this error, and how it's shared among the steps is unknown.", "That check is of clean faces. Among spectators only two values were checked, water's binding among O on Ru and CO's barrier to burning among O on Rh (with 0.44 of a layer, against the measured 0.5), and the mean absolute error was 0.18 eV (20% of the mean size) in rev-vdW-DF2, 0.33 (37%) in r²SCAN+rVV10, 0.18 (21%) in optB88-vdW and 0.27 (30%) in RPBE. These are too few for a pass.", "A lower arrangement may exist. A fragment that is no step's reactant has seldom had such a start.", "Of 161 random states and tops on covered faces, a search twice as long from another seed found one lower by over 0.1 eV for 29 (18%), by 1.12 eV at most, and only a higher one for 25. It found one for 1 of the 2 that had none.", "In 14 random cases with no spin in the narrower cells, VASP's r²SCAN+rVV10 gave the saddles' heights over their two ends within 0.008 eV of this program's on average (1.0% of their mean size), and 0.04 eV at worst."], "outcome": "The top is a saddle that was converged on DFT's forces, with a negative curvature along its mode. DFT relaxations from its two sides gave the structures before and after it. Those could stop at 0.05 eV/Å, so either may be a shelf and no true minimum.", "top_above_the_reactants_eV": {"covered": {"rev-vdW-DF2": 0.77, "r²SCAN+rVV10": 0.76, "optB88-vdW": 0.74, "RPBE": 0.73, "range": "0.04 eV, 5% of their mean size (0.03 eV without RPBE)"}, "clean": {"rev-vdW-DF2": 0.42, "r²SCAN+rVV10": 0.45, "optB88-vdW": 0.4, "RPBE": 0.38}}, "top_above_the_free_molecule_eV": {"covered": {"rev-vdW-DF2": -1.04, "r²SCAN+rVV10": -1.65, "optB88-vdW": -0.65, "RPBE": 2.81, "range": "4.46 eV, 290% of their mean size (1.00 eV without RPBE)", "signs": "differ, but only by RPBE's"}, "clean": {"rev-vdW-DF2": -5.86, "r²SCAN+rVV10": -6.55, "optB88-vdW": -5.74, "RPBE": -3.64}}, "rise_of_the_top_from_the_clean_face_eV": {"rev-vdW-DF2": 4.82, "r²SCAN+rVV10": 4.9, "optB88-vdW": 5.1, "RPBE": 6.45, "range": "1.63 eV, 31% of their mean size (0.28 eV without RPBE)", "signs": "agree"}, "entrance": "PET-MAD pressed the molecule through the layer onto the slab and lifted it off in several ways, and DFT relaxed only the highest point of the lowest one or two, with the height of its centre held and springs that keep its bonds from stretching far, which can raise it. A point whose layer then moved by over 0.8 Å is passed over, so the easiest way in may be lower. It lay 3.5 Å from the slab, and at -0.03 eV against the free molecule in rev-vdW-DF2. So no clear barrier over the gas was seen, but the potential may hide one further in.", "rates": {"about": "By transition-state theory, at kT/h over the highest in free energy of the top and the two sides, with no tunnelling, diffusion or count of equivalent paths. Where two fragments meet, a constant is per site, and is to be multiplied by both coverages. The adsorbate's atoms vibrate harmonically on a rigid slab, with imaginary modes and those under 50 cm⁻¹ raised to that, which understates the entropy of what is loosely bound. They leave out the layer's own vibrations and the entropy of its arrangements. The products apart have no energy here, so no rise to them is counted.", "°C": [200, 300, 400], "forward": {"rev-vdW-DF2_zero_point_change_to_the_top_eV": -0.01, "rev-vdW-DF2_prefactor_over_the_top_at_300_°C_per_s": "3.0e+12", "log10_rate_constant_per_s": {"rev-vdW-DF2": [4.4, 5.8, 6.8], "r²SCAN+rVV10": [4.5, 5.9, 6.9], "optB88-vdW": [4.7, 6.1, 7.1], "RPBE": [4.9, 6.2, 7.1], "range": [0.5, 0.4, 0.3], "range_without_RPBE": [0.3, 0.3, 0.3]}}, "from_the_gas": {"about": "Of an ideal gas that is trapped at every collision, and then either leaves or takes this step, on 15 sites a nm². It assumes a free way to where the path begins, which may be a ready hole in the layer, so the real chance may be orders of magnitude lower.", "collisions_per_site_and_s_at_10_Pa": [4100.0, 3800.0, 3500.0], "log10_chance_per_collision_if_the_way_in_is_free": {"rev-vdW-DF2": [0.0, 0.0, -0.1], "r²SCAN+rVV10": [0.0, 0.0, 0.0], "optB88-vdW": [-0.9, -1.8, -2.5], "RPBE": [-37.6, -32.2, -28.4], "range": [37.6, 32.2, 28.4], "range_without_RPBE": [0.9, 1.8, 2.5]}}}, "in_rev-vdW-DF2": {"apart": {"MoO2I2*": "Mo to 4 Mo; I to 3 Mo; O to 3 Mo (×2); Mo to a spectator's C; Mo to a spectator's O", "O*": "O to 3 Mo"}, "along_the_path": {"before": {"eV_against_the_top_on_the_structures_mesh": -0.64, "parting_Mo1–O5_Å": 2.14, "bonded": "Mo to 4 Mo; I to 3 Mo; O to 2 Mo; O to 3 Mo; Mo to a spectator's O; Mo to a spectator's C"}, "top": {"eV_against_the_top_on_the_structures_mesh": 0.0, "parting_Mo1–O5_Å": 3.14, "bonded": "Mo to 4 Mo; I to 3 Mo; O to 2 Mo; O to 3 Mo; Mo to a spectator's O; Mo to a spectator's C"}, "after": {"eV_against_the_top_on_the_structures_mesh": -1.14, "parting_Mo1–O5_Å": 4.28, "bonded": "Mo to 3 Mo; I to 3 Mo; O to 3 Mo (×2); Mo to a spectator's O (×2); Mo to a spectator's C (×2)"}}, "at_the_top": {"bonds_to_the_slab_Å": {"Mo1–Mo(s)": [2.53, 3.17, 3.29, 3.39], "I3–Mo(s)": [2.77, 3.03, 3.03], "O4–Mo(s)": [2.09, 2.17], "O5–Mo(s)": [1.98, 2.07, 2.11]}, "own_bonds_Å": {"Mo1–I2": 2.67, "Mo1–I3": 2.89, "Mo1–O4": 1.89}, "bader_charge_e": -0.94, "bader_charges_e": {"Mo1": 1.44, "I2": -0.2, "I3": -0.14, "O4": -1.01, "O5": -1.03}, "work_function_eV": {"the_layer_alone": 6.63, "with_it": 6.27}, "wavenumbers_cm-1": "27 40 68 96 104 120 139 189 238 344 363 392 415 549 572", "to_the_nearest_spectators_Å": ["Mo1–O(l) 1.99", "Mo1–C(l) 2.27", "Mo1–O(l) 2.59", "O4–C(l) 2.59"], "structure_Å": "Mo1 0.00 0.00 2.21; I2 0.00 -1.27 4.55; I3 2.79 -0.73 2.33; O4 -1.65 -0.72 1.62; O5 -0.03 -2.98 1.22; Mo(s) 0.66 0.48 -0.19; Mo(s) 1.44 -2.15 0.02; Mo(s) -2.17 0.38 -0.07; Mo(s) -1.25 -2.07 -0.03; Mo(s) 3.34 0.38 -0.14; Mo(s) 4.20 -2.15 0.05; Mo(s) -0.30 -4.74 0.09; O(l) 0.74 1.78 2.68; C(l) 0.82 1.94 1.39; O(l) -1.89 1.71 2.69; C(l) -3.16 -2.83 1.72"}}, "notes": ["In RPBE the reactant lies above the free molecule at this structure, so barriers and rates from that state mean little there."], "doubts": ["Some of these results are doubtful; see the notes after them."], "notes_on_the_results": {"doubts": ["On PET-MAD 109 of 112 starts of MoO2I2* on the clean face broke up, so it may split as it lands. Its state is only the lowest that stayed whole.", "On a rigid slab the saddle has no imaginary mode, so its lowest one is left out of the rates."]}, "run_times": ["a search for a fragment's layers with the learned potential PET-MAD (104 atoms): 2,762 s on 16 vCPUs (AMD EPYC).", "anneals by molecular dynamics, and relaxations with a learned potential, and not DFT (88 atoms): 91 s on one shared H100.", "relaxations with a learned potential, and not DFT (88 atoms): 1 s on one shared H100.", "rev-vdW-DF2 relaxation of a slab in our DFT code, 4 runs (88 atoms): 81 to 189 s each on 16 vCPUs (AMD EPYC).", "rev-vdW-DF2 single point on a slab in our DFT code, with a search for lower electronic states, 4 runs (88 to 93 atoms): 43 to 516 s each on 16 vCPUs (AMD EPYC, Intel Xeon).", "a search for a fragment's poses with the learned potential PET-MAD (69 atoms): 658 s on 16 vCPUs (AMD EPYC).", "a search for a step's saddles with the learned potential PET-MAD, 2 runs (69 to 93 atoms): 846 to 2,152 s each on 16 vCPUs (AMD EPYC).", "a search for a fragment's poses among spectators with the learned potential PET-MAD (93 atoms): 1,287 s on 16 vCPUs (Intel Xeon).", "rev-vdW-DF2 search for a saddle and its ends in our DFT code, with the learned potential PET-MAD choosing the steps (93 atoms): 2,262 s on 16 vCPUs (AMD EPYC).", "r²SCAN+rVV10 single point on a slab in our DFT code, with a search for lower electronic states, 2 runs (88 to 93 atoms): 178 to 214 s each on 16 vCPUs (AMD EPYC).", "optB88-vdW single point on a slab in our DFT code, with a search for lower electronic states, 2 runs (88 to 93 atoms): 65 to 149 s each on 16 vCPUs (AMD EPYC, Intel Xeon).", "RPBE single point on a slab in our DFT code, with a search for lower electronic states, 2 runs (88 to 93 atoms): 53 to 60 s each on 16 vCPUs (AMD EPYC, Intel Xeon).", "rev-vdW-DF2 force constants of an adsorbate by finite differences in our DFT code (93 atoms): 549 s on 16 vCPUs (AMD EPYC)."]}